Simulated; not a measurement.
{"formula": "Sr3Pd2", "space_group": "P4/mbm", "property": "relaxed structure and formation energy", "method": {"name": "r²SCAN", "program": "dft", "known_error": "On alloys and other crystals with few anions or none in our tests, it missed measured formation enthalpies by 0.05 eV per atom and volumes by 1.5% on average. Its competing phases and elements may have used any of our builds. Put on one zero, their energies agreed within 0.13 meV per atom in nine of ten, but about one magnetic run in fifty ended in another state."}, "notes": ["A learned potential took the relaxation's first steps, and DFT finished it. No distortion of lower symmetry was looked for, except any that an order of spins or orbitals brings, so the crystal may be unstable against one.", "The hull is built from a list of measured and predicted phases of these elements, in the same method. Most of those were relaxed by a learned potential and then loosely by DFT, which in a few left the potential's cell as it was.", "In our tests the cohesive energies of 22 transition metals missed by 0.4 eV per atom on average, and a compound carries its elements' errors in proportion.", "The states at the Fermi level are averaged over about 0.1 eV.", "A label such as Sr1 counts that element's sites, in the structure's order."], "structure": {"cell": {"a": 8.182, "c": 4.497}, "sites": [["Sr", "2a", 0, 0, 0], ["Sr", "4h", 0.1612, 0.6612, 0.5], ["Pd", "4g", 0.3782, 0.8782, 0]], "relaxed_in": "r²SCAN", "before_relaxation": {"source": "a calculated one from the Alexandria database", "space_group": "P4/mbm", "cell": {"a": 8.217, "c": 4.525}, "sites": [["Sr", "2a", 0, 0, 0], ["Sr", "4h", 0.1613, 0.6613, 0.5], ["Pd", "4g", 0.3768, 0.8768, 0]]}}, "values": {"formation_energy_eV_per_atom": -0.497, "energy_above_hull_meV_per_atom": 41, "cohesive_energy_eV_per_atom": 3.21, "band_gap_eV": 0.0, "states_at_fermi_level_per_eV_per_atom": 0.2, "unenhanced_sommerfeld_coefficient_mJ_per_K2_per_mol_of_atoms": 0.48, "density_g_per_cm3": 5.25, "volume_Å3_per_atom": 30.1, "magnetic_order": "none", "dimensions_of_bonding": 3, "is_polar": false, "nearest_neighbours_Å": {"Pd–Pd": 2.82, "Sr–Pd": 3.24}, "neighbours": {"Sr1": "4 Pd at 3.25 Å and 8 Sr at 3.81 Å [distorted cuboctahedron]", "Sr2": "6 Pd (4 at 3.24 and 2 at 3.37 Å) and 5 Sr (1 at 3.73 and 4 at 3.81 Å)", "Pd": "1 Pd at 2.82 Å and 8 Sr (4 at 3.24, 2 at 3.25 and 2 at 3.37 Å)"}, "lowest_mixture_of_other_formulas": [{"formula": "Sr5Pd4", "space_group": "Pnma", "share_of_atoms": 0.692, "formation_energy_eV_per_atom": -0.564, "structure_is_by_analogy": true}, {"formula": "Sr7Pd3", "space_group": "Pnma", "share_of_atoms": 0.308, "formation_energy_eV_per_atom": -0.425, "structure_is_by_analogy": true}], "energy_above_that_mixture_meV_per_atom": 24}, "notes_on_the_results": {"notes": ["The formation energy is relative to fcc Sr (ferromagnetic in r²SCAN, unlike the real metal; the moments lower that metal by about 8 meV per Sr atom) and fcc Pd (ferromagnetic in r²SCAN, unlike the real metal; the moments lower that metal by about 10 meV per Pd atom).", "The crystal lies 41 meV per atom above another structure of this formula, one built by analogy with a form of Sr₃Pt₂, in space group R-3. That structure has a formation energy of −0.538 eV per atom and 31.0 Å³ per atom, and is listed with 15 atoms in its primitive cell. On its own mesh of k-points, that structure's gap is zero in r²SCAN.", "No lower state came from starting with parallel spins.", "It has no gap, as the valence and conduction bands overlap, by at least 0.49 eV."]}, "run_times": {"relaxation_and_ground_state": ["The learned potential PET-MAD, first guess at the structure, which DFT may not use (10 atoms): 13 s on 4 vCPUs (Intel Xeon).", "r²SCAN single point, 5 runs (10 atoms): from 9 s (108 k-points, light settings) to 21 s (45 k-points, spin-polarised) on 4 vCPUs, summing to 87 s.", "r²SCAN relaxation (10 atoms, 160 k-points, 5 steps): 11 s on 16 vCPUs (AMD EPYC).", "r²SCAN single point with band energies, 2 runs (10 atoms, 160 k-points): 10 s (bands at 84 k-points) and 11 s (bands at 265 k-points) on 16 vCPUs (AMD EPYC).", "r²SCAN single point with band energies, 2 runs (10 atoms, 160 k-points): 16 s (bands at 15 k-points) and 21 s (bands at 37 k-points) on 4 vCPUs.", "Together these used 18 vCPU-minutes."]}}